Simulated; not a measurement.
{"formula": "Y4RuCu2In", "space_group": "R-3m", "property": "optical response and colour of a metal", "method": {"name": "r²SCAN", "program": "dft", "known_error": "In our tests on 21 metals, its reflectance near 633 nm missed the measured one by 4 percentage points in the median, but by 19 to 28 in copper, TiN and AuAl₂, and in an earlier test by 38 in VN."}, "notes": ["The spectrum is that of independent particles, without local fields or spin–orbit coupling. The free electrons' damping isn't calculated, but taken as 0.1 eV. The transitions between bands are smeared by 0.1 eV, and their lifetimes, which would smooth peaks and dips, are left out.", "A reflectance is a flat surface's at normal incidence, and the colour is that of its mirror reflection in daylight. They and ε are means over polarisations. The film is free-standing and has that mean ε, and the sunlight is AM1.5G. The sphere is far smaller than the wavelength, and a value for a range is a mean over photon energy. The dip is the lowest clear local minimum from 390 to 750 nm, and its place is only rough.", "r²SCAN puts the filled d bands of Cu too high, so any transitions from them begin too low, in a true metal by some tenths of an eV.", "The lowest plasmon is taken as the first energy at which ε₁ rises through zero with an ε₂ under 2, or under 5 if that zero is sharp. The strongest peak of energy loss can lie far higher. Over 8 eV ε₁ often grazes zero, so the plasmon can be many eV wide, and another zero could have counted. Its energy hasn't been tested against measurement."], "values": {"unscreened_plasma_energy_of_free_electrons_eV": 3.77, "least_unscreened_plasma_energy_over_polarisations_eV": 3.11, "polarisation_of_plasmon_and_onset": "across c", "lowest_plasmon_eV": 12.29, "interband_onset_eV": null, "reflectance_percent": {"450 nm": 41, "550 nm": 46, "633 nm": 46, "650 nm": 46}, "permittivity_at_633_nm": {"ε1": 1.2, "ε2": 14}, "dip_in_reflectance": {"wavelength_nm": 450, "reflectance_percent": 41}, "interband_ε2": {"0.5 eV": 65, "0.75 eV": 54, "1 eV": 37, "1.25 eV": 17, "1.5 eV": 12, "2 eV": 14, "3 eV": 13, "5 eV": 7.8}, "colour_CIELAB": {"L*": 74, "a*": -1, "b*": 4, "C*": 4}, "sunlight_absorbed_by_an_opaque_piece_percent": 44, "daylight_through_a_10_nm_film_percent": 32, "width_of_hyperbolic_range_eV": 0.0, "absorption_of_a_small_sphere_in_water_um2_per_um3": {"400 to 700 nm": 17, "700 to 1350 nm": 7.8}, "mean_interband_ε2_from_800_to_2500_nm": 36}, "structure": {"cell": {"a": 4.993, "c": 24.434}, "sites": [["Y", "6c", 0, 0, 0.1155], ["Y", "6c", 0, 0, 0.3678], ["Ru", "3a", 0, 0, 0], ["Cu", "6c", 0, 0, 0.2439], ["In", "3b", 0, 0, 0.5]], "relaxed_in": "r²SCAN", "starting_structure": "a calculated one from the Alexandria database"}, "ground_state": {"method": "r²SCAN", "program": "dft", "energy_above_hull_meV_per_atom": 27, "magnetic_order": "none"}, "notes_on_the_results": {"notes": ["The free electrons' plasma energy is 3.77 eV (4.1 across c and 3.1 along c). The plasmon is given for light polarised across c, where the crystal conducts best. That polarisation's ε₁ first rises through zero at 1.73 eV, but with an ε₂ of 11 that is too damped to count as a plasmon. The lowest zero that is sharp, or has little loss, is the plasmon at 12.29 eV.", "For light polarised across c, the ε₂ of the transitions between bands is already over 1 at 0.3 eV, the lowest energy that is looked at, so no onset is given. A clear window, in which it stays under 1 just above the plasmon, is looked for only where the plasmon lies under 5 eV.", "At 633 nm, by axis, ε is 2.2 + 13i across c and −0.82 + 17i along c. Depending on the polarisation, it reflects 43% across c and 52% along c, a contrast of 9 points.", "The absorption of a small sphere of it in water has no strong, clear peak between 0.5 and 5 eV, but rises to 68 μm² per μm³ by 5 eV. The sphere's plasmon needs ε₁ near −3.5 and a small ε₂.", "From 1.41 eV to 1.72 eV, ε₁ is negative for one polarisation and positive for another, and that is the widest of several such stretches. But to count as hyperbolic it has to be larger in size than ε₂ in both, and no such range is 0.05 eV wide. Within that stretch it comes nearest at 1.56 eV, where ε is −4.2 + 9.5i across c and 3.6 + 20i along c."]}, "run_times": {"this_property": ["r²SCAN single point with independent-particle optics (8 atoms, 392 k-points, 133 bands, k·p interpolation between the k-points): 87 s on 4 vCPUs (AMD EPYC)."]}}